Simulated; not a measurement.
{"formula": "KAlVF6", "space_group": "Imma", "property": "electric field gradients and quadrupole couplings", "method": {"name": "r²SCAN+U (U = 1 eV on V)", "program": "dft", "known_error": "In our tests on 74 crystals, none a known magnet or with a U, 83 quadrupole couplings lay typically 10% from the measured ones, but small ones can be far off, and in four salts with nearly degenerate d orbitals Fe's Mössbauer splittings were mostly 1.6 to 3 times too large."}, "notes": ["The gradients are for atoms at rest. Vzz is the tensor's principal value of largest size. A coupling is the size of eQVzz/h, for the isotope's tabulated quadrupole moment Q (Stone, IAEA, INDC(NDS)-0833, 2021). A site's number counts its element's sites in the structure's order.", "The gradients are those of the magnetic state, whose order, uneven filling of the orbitals or slight distortion can give a site a gradient or an asymmetry that the structure's symmetry forbids. Where it makes a site's atoms differ, the largest is given. An NQR line leaves out the hyperfine field of that order, which would split it.", "The remaining notes are on the crystal's structure and ground state.", "In our tests on five chlorides and bromides, the gap in r²SCAN with a U was up to 1.5 eV too narrow. We have tested no fluoride, whose gap may be several eV too narrow.", "r²SCAN+U can choose the wrong magnetic order, or give one to a crystal that really has none."], "structure": {"cell": {"a": 7.093, "b": 7.11, "c": 9.947}, "sites": [["K", "4e", 0, 0.25, 0.6211], ["Al", "4c", 0.25, 0.25, 0.25], ["V", "4a", 0, 0, 0], ["F", "4e", 0, 0.25, 0.2793], ["F", "4e", 0, 0.25, 0.8949], ["F", "16j", 0.2277, 0.0714, 0.1239]], "relaxed_in": "r²SCAN+U (U = 1 eV on V)", "starting_structure": "a calculated one from the Alexandria database"}, "values": {"sites": {"K": {"Vzz_1e21_V_per_m2": -0.42, "asymmetry": 0.11, "isotope": "39K", "quadrupole_coupling_size_MHz": 0.612, "highest_NQR_line_MHz": 0.306}, "Al": {"Vzz_1e21_V_per_m2": 1.24, "asymmetry": 0.04, "Vzz_axis": "towards a neighbouring F", "isotope": "27Al", "quadrupole_coupling_size_MHz": 4.38, "highest_NQR_line_MHz": 1.31}, "V": {"Vzz_1e21_V_per_m2": -2.58, "asymmetry": 0.74, "isotope": "51V", "quadrupole_coupling_size_MHz": 3.24, "highest_NQR_line_MHz": 0.655}, "F1": {"Vzz_1e21_V_per_m2": 10.5, "asymmetry": 0.11}, "F2": {"Vzz_1e21_V_per_m2": -4.45, "asymmetry": 0.79}, "F3": {"Vzz_1e21_V_per_m2": 6.62, "asymmetry": 0.64}}}, "ground_state": {"method": "r²SCAN+U", "program": "dft", "energy_above_hull_meV_per_atom": 7, "magnetic_order": "antiferromagnetic"}, "notes_on_the_results": {"notes": ["Among the atoms of Al, Vzz lies along 2 different directions.", "By Löwdin's projections, Al's p orbital along the axis of Vzz holds 0.37 electrons, and the two across it 0.38 each on average. These counts move charge from anions to cations, so they compare only between sites with like neighbours, and to about 0.03 electron. In our tests an imbalance of under 0.2 electron followed the gradient poorly."]}, "run_times": {"this_property": ["r²SCAN+U single point with electric field gradients (18 atoms, 144 k-points, spin-polarised): 37 s on 16 vCPUs (Intel Xeon).", "r²SCAN+U single point (18 atoms, 144 k-points, spin-polarised): 1.8 min on 16 vCPUs (Intel Xeon).", "Together these used 38 vCPU-minutes."]}}